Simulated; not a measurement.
{"formula": "C12H20N2NiO12", "space_group": "P-1", "property": "orbital make-up of the electronic states", "method": {"name": "r²SCAN+U+rVV10 (U = 2.4 eV on Ni), with Löwdin's projections of the states", "program": "our DFT code", "known_error": "In our tests on eleven compounds of Cr to Ni, VASP's U, which acts on other orbitals than our DFT code's, gave the d states 1 to 9 points more of the valence edge, in one made the lowest empty state another band's, and moved the d states' centre up by up to 0.4 eV and the anion's p down by up to 0.6 in the five where those were compared, while another choice of orbitals often changes a share by 10 to 60% of itself."}, "notes": ["Our DFT code projects the states on free atoms' orbitals, made orthogonal by Löwdin's method, and our own script averages over energy, so counts and shares are approximate.", "A shell's centre is the mean energy of the middle 80% of its filled states, over all its element's atoms, and its marks are the means around their 10% and 90% points. Its count includes its share of the bonds, so a formally empty shell has one too.", "Energies are from the valence-band top, and states are counted down to −12 eV. A shell may have gaps between its marks, so its centre is a mean and needn't be a level. Weight in a distant band can pull a mark far out, and the centre too.", "The U lowers the filled states of the shell that it acts on and raises the empty ones, so these figures depend on its size.", "The shares of the highest filled and the lowest empty state are means over any states that are degenerate with them. Those within 0.3 eV can differ, since a flatter band nearby can outweigh that state.", "The rest of the states lies in shells that aren't named, such as most elements' outer s, or in no orbital, as between the atoms. Most metals' empty p shells aren't projected on, so their neighbours' counts and shares take in part of that weight.", "The remaining notes are on the crystal's structure and ground state.", "In our tests on oxides of divalent Mn or Ni, the gap in r²SCAN with a U was mostly too narrow, by up to 1.8 eV.", "r²SCAN+U+rVV10 can choose the wrong magnetic order, or give one to a crystal that really has none."], "caution": "Some of these results are doubtful; see the notes after them.", "structure": {"cell": {"a": 6.245, "b": 6.957, "c": 10.613, "alpha": 101.79, "beta": 96.65, "gamma": 116.63}, "sites": [["N", "2i", 0.1595, 0.7435, 0.2699], ["H", "2i", 0.0205, 0.1699, 0.5963], ["H", "2i", 0.0487, 0.7539, 0.1946], ["H", "2i", 0.1332, 0.1737, 0.2517], ["H", "2i", 0.2481, 0.8227, 0.8627], ["H", "2i", 0.2527, 0.407, 1.0039], ["H", "2i", 0.2768, 0.7969, 1.0107], ["H", "2i", 0.3507, 0.2827, 0.9043], ["H", "2i", 0.3829, 0.1818, 0.2195], ["H", "2i", 0.3933, 0.389, 0.679], ["H", "2i", 0.4591, 0.3183, 0.4518], ["Ni", "1a", 0, 0, 0], ["C", "2i", 0.1163, 0.7775, 0.3915], ["C", "2i", 0.1951, 0.7954, 0.6283], ["C", "2i", 0.2485, 0.7553, 0.4947], ["C", "2i", 0.3359, 0.6883, 0.2388], ["C", "2i", 0.4308, 0.6972, 0.4683], ["C", "2i", 0.4726, 0.6624, 0.3437], ["O", "2i", 0.0277, 0.8467, 0.6386], ["O", "2i", 0.1989, 0.2727, 0.9292], ["O", "2i", 0.2038, 0.8506, 0.9495], ["O", "2i", 0.2284, 0.1762, 0.1824], ["O", "2i", 0.3213, 0.7747, 0.722], ["O", "2i", 0.3664, 0.668, 0.1215]], "relaxed_in": "r²SCAN+U+rVV10 (U = 2.4 eV on Ni)", "starting_structure": "a measured one from the Crystallography Open Database"}, "values": {"filled_shells": {"N 2p": {"electrons_per_atom": 3.7, "centre_eV": -6.59, "lower_mark_eV": -11.3, "upper_mark_eV": -1.8}, "H 1s": {"electrons_per_atom": 0.5, "centre_eV": -6.86, "lower_mark_eV": -9.8, "upper_mark_eV": -3.6}, "Ni 3d": {"electrons_per_atom": 8.2, "centre_eV": -2.12, "lower_mark_eV": -5.2, "upper_mark_eV": -0.7}, "C 2p": {"electrons_per_atom": 2.5, "centre_eV": -5.24, "lower_mark_eV": -10.1, "upper_mark_eV": -1.1}, "O 2p": {"electrons_per_atom": 4.9, "centre_eV": -3.62, "lower_mark_eV": -7.8, "upper_mark_eV": -0.7}}, "shares_within_0.3_eV_of_the_valence_band_top_percent": {"C 2p": 57, "O 2p": 35, "N 2p": 5, "Ni 3d": 2, "the rest": 1}, "shares_within_0.3_eV_of_the_conduction_band_bottom_percent": {"C 2p": 73, "N 2p": 18, "O 2p": 4, "the rest": 4}, "shares_of_the_highest_filled_state_percent": {"C 2p": 62, "O 2p": 32, "N 2p": 4, "Ni 3d": 1, "the rest": 1}, "shares_of_the_lowest_empty_state_percent": {"C 2p": 73, "N 2p": 19, "O 2p": 4, "the rest": 5}, "other_spins_edge_below_the_valence_band_top_eV": 0.02, "other_spins_edge_above_the_conduction_band_bottom_eV": 0.0, "top_and_bottom_have_opposite_spins": false}, "ground_state": {"method": "r²SCAN+U+rVV10", "program": "our DFT code", "energy_above_hull_meV_per_atom": 104, "magnetic_order": "ferromagnetic", "kind_of_order_is_decided_in_this_method": false}, "notes_on_the_results": {"notes": ["What a shell has below the lowest energy that is counted, as in the 2s bands of N, O and F, is left out, so its count can be short. That limit may run through a band here, so the marks and centres of N 2p and C 2p may depend on it.", "The remaining notes are on the crystal's structure and ground state.", "The magnetic order is undecided, since the lowest states are too close to rank with confidence."]}, "run_times": {"this_property": ["Our DFT code, r²SCAN+U+rVV10 single point with density of states (47 atoms, 75 k-points, 600-point k-mesh for the density of states, spin-polarised): 5.5 min on 16 vCPUs (Intel Xeon)."]}}